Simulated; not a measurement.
{"formula": "Na3BiPu2Te6", "space_group": "C2/m", "property": "refractive index and optical absorption", "method": {"name": "r²SCAN+rVV10 by independent particles, moved to HSE06's gap, without excitons, local fields, phonons or spin–orbit coupling", "program": "dft", "known_error": "We have no test on magnets, and in our tests on 54 other crystals with direct gaps over 1.2 eV, it missed the refractive index measured below the gap by 3% on average."}, "notes": ["Spin–orbit coupling, which is left out, splits a partly filled f shell, and may change the gap and this spectrum markedly.", "The onsets share the error of HSE06's gap. We have no test on such magnets, and in our tests on four magnetic dioxides of actinides HSE06 missed the measured gap by 0.3 eV on average.", "The remaining notes are on the crystal's structure and ground state.", "A partly filled 5f shell has several states in r²SCAN, and a calculation can end in one that is up to 0.1 eV per atom above the lowest, with another gap and another ranking of the magnetic orders.", "With moments on an open 5f shell, the gap in r²SCAN+rVV10 was typically one to two thirds of HSE06's in our tests, both without spin–orbit coupling, which may narrow them.", "r²SCAN+rVV10 can choose the wrong magnetic order, or give one to a crystal that really has none."], "caution": "Some of these results are doubtful; see the notes after them.", "values": {"refractive_index_at_long_wavelengths": 2.7, "electronic_permittivity": 7.29, "refractive_index_at_589_nm": 2.99, "refractive_index_at_589_nm_by_polarisation": {"nearly perpendicular to the ab plane": 2.79, "at 32° from a": 3.06, "at 32° from b": 3.13}, "birefringence_at_long_wavelengths": 0.205, "birefringence_at_589_nm": 0.347, "abbe_number": null, "onset_of_direct_absorption_at_1_per_μm_eV": 2.27, "onset_above_band_gap_eV": 0.31, "onset_of_direct_absorption_at_10_per_μm_eV": 3.17, "direct_absorption_at_589_nm_per_μm": 0.65, "efficiency_of_an_ideal_solar_cell_0.5_μm_thick_by_direct_absorption_percent": 16.9}, "structure": {"cell": {"a": 7.786, "b": 13.54, "c": 7.839, "beta": 109.41}, "sites": [["Na", "2a", 0, 0, 0], ["Na", "4g", 0, 0.3361, 0], ["Bi", "2d", 0, 0.5, 0.5], ["Pu", "4h", 0, 0.1669, 0.5], ["Te", "4i", 0.2473, 0, 0.7397], ["Te", "8j", 0.2467, 0.3342, 0.7403]], "relaxed_in": "r²SCAN+rVV10", "starting_structure": "a calculated one from the Alexandria database"}, "ground_state": {"method": "r²SCAN+rVV10", "program": "dft", "energy_above_hull_meV_per_atom": 4, "magnetic_order": "antiferromagnetic"}, "notes_on_the_results": {"notes": ["Every transition is moved up by 1.23 eV, which makes the least direct gap 1.95 eV, as in HSE06. That is also its band gap.", "The transition across r²SCAN+rVV10's least direct gap is forbidden or nearly so: its Kane energy 2|p|²/m is under 0.01 eV. The first transition at that point whose mean Kane energy is 1 eV or more lies 1.74 eV higher.", "Direct absorption that is under 1 per μm, but can still matter in a thick piece, begins at the least direct gap of 1.95 eV.", "Some polarisation reaches 1 per μm at 2.06 eV, and at 2.32 eV all of them do, a spread of 0.26 eV. The first polarisation lies at 34° from b and the last at 27° from a, 88° apart. In between, the strongest absorption falls back to 0.95 per μm, at 2.23 eV.", "Up to 9 eV, the mean ε₂, smoothed by 0.1 eV, has peaks of 17 at 4.6 eV and 6.7 at 7.0 eV.", "Light of 589 nm lies above the direct gap, so the index there is the real part of a complex one, which we haven't tested and which can change fast with the wavelength. The mean index rises by 0.2239 from 656 to 486 nm, for an Abbe number of 8.9, which doesn't count, since the crystal absorbs at or near those wavelengths.", "Sunlight (AM1.5G) offers 15.6 mA/cm² above the band gap of 1.95 eV, of which a film 500 nm thick on a mirror, with no reflection at its front, absorbs 11.2. With only the radiative loss of a perfect absorber with that gap, a film's efficiency would be 16.9%. That is as uncertain as the absorption near the edge.", "The shift exceeds the gap that it corrects, so the strength of the absorption near the edge is uncertain. Where that absorption is strong, the index is uncertain too, even at long wavelengths. In a magnet one shift for all transitions is crude, and those within an ion's own shell, which colour many such crystals, are missing. Its magnetic order, with its orbitals, has less symmetry than the given structure, and so adds to any difference between polarisations. Domains, or warmth, would average that part out. With Bi and Pu, spin–orbit coupling could lower the edge by anything from almost nothing to about 1.2 eV, and no value from this spectrum is corrected for that. If p, d or f levels of Bi, Pu and Te form a band edge, spin–orbit coupling mixes them, which can brighten a weak or forbidden transition, though not one that parity forbids, and can shrink the spread between polarisations. r²SCAN+rVV10 misplaces the f levels of Pu, so the transitions from or to them are unreliable.", "The remaining notes are on the crystal's structure and ground state.", "The ground state's moments on plutonium are the spins alone, without the orbital moments that spin–orbit coupling brings. The real moments on plutonium, and their order, may be quite different, or they may vanish.", "In its magnetic order, a distortion strains the crystal by up to 0.3% and shifts atoms by up to 0.01 Å, which is averaged out in the structure that is given.", "The ground state's band edges weren't searched for again with spin–orbit coupling, so its gap with that may be too wide."]}, "run_times": {"this_property": ["HSE06 single point with band energies, 2 runs (24 atoms, 12 k-points, bands at 8 k-points, spin-polarised): 34 min to 2.7 h each on 32 vCPUs (Intel Xeon).", "PBEsol+U single point, 2 runs (24 atoms, 4 k-points, spin-polarised): 36 s to 9.8 min each on 4 vCPUs (Intel Xeon).", "PBEsol+U search for the lowest filling of the orbitals (24 atoms, 4 k-points, spin-polarised, light settings): 16 min on 4 vCPUs (Intel Xeon).", "r²SCAN+rVV10 single point with independent-particle optics, with its SCF unconverged, 2 runs (24 atoms, 64 k-points, spin-polarised): 6.3 min (1 k-point for the optics, 87 empty bands) and 12 min (182 empty bands) on 16 vCPUs (Intel Xeon).", "r²SCAN+rVV10 single point with independent-particle optics, 2 runs (24 atoms, 64 k-points, spin-polarised): 18 min (1 k-point for the optics, 87 empty bands) and 67 min (182 empty bands, k·p interpolation between the k-points) on 32 vCPUs (Intel Xeon).", "Together these used 158 vCPU-hours."]}}